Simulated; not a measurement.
{"formula": "C14H15IO4S", "space_group": "P-1", "property": "orbital make-up of the electronic states", "method": {"name": "r²SCAN+rVV10, with Löwdin's projections of the states", "program": "our DFT code", "known_error": "In our tests on 61 crystals, our DFT code and VASP agreed within 0.05 eV on a centre and 1 point on a share nine times in ten, but another choice of orbitals often changes a share by 10 to 60% of itself, and typically moves a centre by 0.1 eV, or by 0.3 for an early metal's d and 0.7 for a metal's p."}, "notes": ["Our DFT code projects the states on free atoms' orbitals, made orthogonal by Löwdin's method, and our own script averages over energy, so counts and shares are approximate.", "A shell's centre is the mean energy of the middle 80% of its filled states, over all its element's atoms, and its marks are the means around their 10% and 90% points. Its count includes its share of the bonds, so a formally empty shell has one too.", "What a shell has below the lowest energy that is counted, as in the 2s bands of N, O and F, is left out, so its count can be short.", "Energies are from the valence-band top, and states are counted down to −12 eV. A shell may have gaps between its marks, so its centre is a mean and needn't be a level. Weight in a distant band can pull a mark far out, and the centre too.", "The shares of the highest filled and the lowest empty state are means over any states that are degenerate with them. Those within 0.3 eV can differ, since a flatter band nearby can outweigh that state.", "The rest of the states lies in shells that aren't named, such as most elements' outer s, or in no orbital, as between the atoms.", "These states are calculated without spin–orbit coupling, which would split I 5p.", "The remaining notes are on the crystal's structure and ground state.", "In a crystal of molecules, the gap in r²SCAN+rVV10 was typically 35 to 45% narrower than by G₀W₀ in our tests."], "values": {"filled_shells": {"C 2p": {"electrons_per_atom": 2.8, "centre_eV": -4.99, "lower_mark_eV": -8.9, "upper_mark_eV": -1.4}, "H 1s": {"electrons_per_atom": 0.7, "centre_eV": -5.28, "lower_mark_eV": -9.6, "upper_mark_eV": -2.7}, "O 2p": {"electrons_per_atom": 4.4, "centre_eV": -4.07, "lower_mark_eV": -8.1, "upper_mark_eV": -1.0}, "S 3p": {"electrons_per_atom": 2.8, "centre_eV": -4.85, "lower_mark_eV": -8.6, "upper_mark_eV": -0.7}, "I 5p": {"electrons_per_atom": 4.9, "centre_eV": -1.54, "lower_mark_eV": -4.2, "upper_mark_eV": -0.3}}, "shares_within_0.3_eV_of_the_valence_band_top_percent": {"C 2p": 39, "O 2p": 26, "I 5p": 18, "S 3p": 9, "H 1s": 1, "the rest": 6}, "shares_within_0.3_eV_of_the_conduction_band_bottom_percent": {"C 2p": 85, "O 2p": 4, "H 1s": 2, "I 5p": 1, "S 3p": 1, "the rest": 7}, "shares_of_the_highest_filled_state_percent": {"C 2p": 52, "O 2p": 21, "I 5p": 14, "S 3p": 8, "H 1s": 1, "the rest": 5}, "shares_of_the_lowest_empty_state_percent": {"C 2p": 82, "O 2p": 4, "I 5p": 3, "H 1s": 3, "S 3p": 1, "the rest": 8}}, "structure": {"cell": {"a": 8.66, "b": 9.637, "c": 9.864, "alpha": 73.52, "beta": 81.69, "gamma": 64.44}, "sites": [["C", "2i", 0.0175, 0.2129, 0.0932], ["C", "2i", 0.0181, 0.243, 0.52], ["C", "2i", 0.0317, 0.8777, 0.7874], ["C", "2i", 0.0487, 0.7462, 0.0408], ["C", "2i", 0.1543, 0.9282, 0.8057], ["C", "2i", 0.1691, 0.7987, 0.0593], ["C", "2i", 0.2179, 0.8888, 0.9405], ["C", "2i", 0.2399, 0.0212, 0.7158], ["C", "2i", 0.3437, 0.0332, 0.7992], ["C", "2i", 0.3518, 0.2988, 0.7494], ["C", "2i", 0.3687, 0.4422, 0.3834], ["C", "2i", 0.3746, 0.5334, 0.757], ["C", "2i", 0.4532, 0.1209, 0.7704], ["C", "2i", 0.4801, 0.4176, 0.2507], ["H", "2i", 0.0038, 0.6892, 0.59], ["H", "2i", 0.0077, 0.3202, 0.5862], ["H", "2i", 0.0246, 0.0892, 0.3143], ["H", "2i", 0.0044, 0.6762, 0.1304], ["H", "2i", 0.069, 0.8159, 0.445], ["H", "2i", 0.2209, 0.7713, 0.1619], ["H", "2i", 0.2588, 0.4142, 0.386], ["H", "2i", 0.2878, 0.5576, 0.8477], ["H", "2i", 0.3003, 0.5911, 0.6607], ["H", "2i", 0.3212, 0.5646, 0.3916], ["H", "2i", 0.444, 0.3647, 0.4767], ["H", "2i", 0.4048, 0.4844, 0.155], ["H", "2i", 0.4642, 0.7079, 0.7498], ["H", "2i", 0.4583, 0.9234, 0.1438], ["H", "2i", 0.4679, 0.8972, 0.3264], ["O", "2i", 0.205, 0.3733, 0.7119], ["O", "2i", 0.24, 0.9652, 0.471], ["O", "2i", 0.3314, 0.9541, 0.9367], ["O", "2i", 0.4513, 0.3627, 0.773], ["S", "2i", 0.2355, 0.0941, 0.5309], ["I", "2i", 0.1993, 0.2954, 0.1151]], "relaxed_in": "r²SCAN+rVV10", "starting_structure": "a measured one from the Crystallography Open Database"}, "ground_state": {"method": "r²SCAN+rVV10", "program": "our DFT code", "energy_above_hull_meV_per_atom": 218, "magnetic_order": "none"}, "notes_on_the_results": {"notes": ["The remaining notes are on the crystal's structure and ground state.", "Its volume ends 7% smaller than in the measured structure from which it began. The calculation leaves out thermal and zero-point expansion."]}, "run_times": {"this_property": ["Our DFT code, r²SCAN+rVV10 single point with density of states (70 atoms, 36 k-points, 294-point k-mesh for the density of states): 5.1 min on 16 vCPUs (Intel Xeon)."]}}